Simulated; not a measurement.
{"formula": "ThCo2P2", "space_group": "P4/nmm", "property": "magnetocrystalline anisotropy and orbital moments", "method": {"name": "r²SCAN with spin–orbit coupling, in the projected form, by second variation, summed by tetrahedra", "program": "dft", "known_error": "On 20 ferromagnetic metals in our tests, given their measured structures and orders, it had the measured easy direction for 16 and the anisotropy constant within a factor of two for 10, but another order can reverse its sign. r²SCAN has no unique form for spins that can tilt. On 60 random magnets with small cells, in the DFT code but with smearing, older PAW data and coarser k-meshes, the spin–orbit part in its multicollinear form, which we trust less, differed from the projected form's by a median of 21%, and had the other sign for 6. In the projected form, second variation came within 10% of self-consistent runs for 56 of the 58 of those that had both."}, "notes": ["These values belong to the calculated collinear order, which may well not be the real one, and another order would have others.", "With so heavy an element, second variation can be a third off a self-consistent result.", "The anisotropy is for 0 K, and includes the dipolar energy. We haven't tested the orbital moments against measurements.", "The remaining notes are on the crystal's structure and ground state.", "r²SCAN can give a metal moments that are too large, or that the real one lacks, and can choose the wrong order."], "caution": "The crystal's structure or ground state is in some doubt; see the notes after the results.", "structure": {"origin_choice": 2, "cell": {"a": 4.028, "c": 9.042}, "sites": [["Th", "2c", 0.25, 0.25, 0.2494], ["Co", "2a", 0.75, 0.25, 0], ["Co", "2c", 0.25, 0.25, 0.6084], ["P", "2b", 0.75, 0.25, 0.5], ["P", "2c", 0.25, 0.25, 0.8702]], "relaxed_in": "r²SCAN", "starting_structure": "a calculated one from the Materials Project"}, "values": {"anisotropy_constant_MJ_per_m3": -0.51, "anisotropy_energy_meV_per_magnetic_atom": -0.23, "easy_plane_at_right_angles_to": "c", "direction_is_clear_of_the_k_point_error": true, "orbital_moments_μB": {"spins along c": {"Th": -0.017, "Co1": 0.047, "Co2": 0.001}, "spins along a": {"Th": -0.016, "Co1": 0.034, "Co2": 0.006}}}, "ground_state": {"method": "r²SCAN", "program": "dft", "energy_above_hull_meV_per_atom": 0, "magnetic_order": "antiferromagnetic", "kind_of_order_is_decided_in_this_method": false}, "notes_on_the_results": {"notes": ["In the calculated order, spins are parallel out to 9.01 Å, and opposed in all of the Co1–Co1 pairs at 9.04 Å and in all at 9.48 Å. An element's sites are numbered as they come in the structure. The real crystal's pattern can be another.", "Spin–orbit coupling is added to the collinear state by second variation. In r²SCAN the spin moments within atomic spheres are Th ±0.07, Co1 ±0.92, Co2 ±0.05 μB.", "The spins lie in the plane at right angles to c. Along c they cost 0.233 meV per magnetic atom more, so K = −0.51 MJ/m³, to within about 0.01 from the k-points and how they are summed.", "In meV per magnetic atom, the energy along a less that along c is made of −0.218 from spin–orbit coupling in second variation with smearing, −0.004 from removing the smearing and −0.011 from the dipolar fields between the atoms (without a sample's shape). Half the change in each element's spin–orbit energy is Th −0.158, Co −0.072, P +0.011. That splits what two elements cause together equally between them, and would add up to the first part if second order were exact.", "Orbital moments are means over a site's atoms, projected on orthogonalised (Löwdin) atomic orbitals, in second variation, and positive where parallel to the atom's spin.", "The dipolar part is summed over the spin density of the run without spin–orbit coupling. It leaves out each atom's field on itself, taking an atom to be all the points that lie nearest to it. With touching spheres as the atoms, it would be −0.012 meV per magnetic atom, in place of −0.011.", "In its projected form, r²SCAN sees the spin density only along the direction that is being tested, so a tilt of the spins away from that direction has no exchange field.", "The finest k-mesh has 1,296 points. The directions' energies are summed on it by tetrahedra, which have no smearing but converge more slowly with the k-mesh. The density, the spin and orbital moments and the elements' shares have a Gaussian smearing of 0.1 eV. The PAW data and the cutoff, of 561 eV, are the defaults of the DFT code.", "The remaining notes are on the crystal's structure and ground state.", "Learned potentials relaxed some other structures of this formula and put them higher, and DFT didn't calculate them, so one may still be lower.", "The magnetic order is undecided, since the lowest states are too close to rank with confidence."]}, "run_times": {"this_property": ["r²SCAN single point (20 atoms, 162 k-points, spin-polarised): 16 s on 8 vCPUs (Intel Xeon).", "NumPy and SciPy, dipolar sum over the spin density: 5 s on 8 vCPUs (Intel Xeon).", "r²SCAN single point with force-theorem magnetic anisotropy, continued from the converged state, 2 runs (20 atoms, 162 k-points, spin-polarised): 94 s and 5.1 min (1,296-point k-mesh for the non-self-consistent bands) on 8 vCPUs (Intel Xeon).", "Together these used 56 vCPU-minutes."]}}